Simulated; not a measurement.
{"formula": "K3La3US8", "space_group": "R-3m", "property": "magnetic ordering temperature, exchange couplings and magnons", "method": {"name": "r²SCAN linear response, with a classical Monte Carlo", "program": "The DFT code and UppASD 6.0.2", "known_error": "Our tests had too few crystals with such spins to give its error."}, "notes": ["These values belong to the calculated collinear order, which may well not be the real one, and another order would have others.", "The spins are turned slightly, with all the electrons free to relax, and the energy is mapped on E = −Σ J e·e over pairs of unit vectors, so a positive J favours parallel spins.", "The response is on a k-mesh of 32 points, with 312 empty bands and a smearing of 0.05 eV.", "The Curie–Weiss temperature is much rougher than an ordering temperature, and can have the wrong sign where couplings compete.", "With the same couplings, quantum spins S would have mean-field and Curie–Weiss temperatures (S + 1)/S times as large as these classical ones.", "The remaining notes are on the crystal's structure and ground state.", "A partly filled 5f shell has several states in r²SCAN, and a calculation can end in one that is up to 0.1 eV per atom above the lowest, with another gap and another ranking of the magnetic orders.", "The ground state's moments on uranium are the spins alone, without the orbital moments that spin–orbit coupling brings. The real moments on uranium, and their order, may be quite different, or they may vanish.", "r²SCAN puts the filled 5f levels of uranium too high and the empty ones too low, so the real gap may be much wider than r²SCAN's.", "r²SCAN+rVV10 can choose the wrong magnetic order, or give one to a crystal that really has none."], "caution": "Some of these results are doubtful; see the notes after them.", "values": {"curie_temperature_K": null}, "structure": {"cell": {"a": 8.455, "c": 21.884}, "sites": [["K", "9d", 0.5, 0, 0.5], ["La", "9e", 0.5, 0, 0], ["U", "3a", 0, 0, 0], ["S", "6c", 0, 0, 0.2627], ["S", "18h", 0.1578, 0.8422, 0.0667]], "relaxed_in": "r²SCAN+rVV10", "starting_structure": "a calculated one from the Alexandria database"}, "ground_state": {"method": "r²SCAN+rVV10", "program": "dft", "energy_above_hull_meV_per_atom": 40, "magnetic_order": "ferromagnetic", "kind_of_order_is_decided_in_this_method": false}, "notes_on_the_results": {"notes": ["Because of the f moments of U, none of the figures below is given as a value.", "In this calculation it is an insulator. Its spins are U 2.00 μB, with what they induce around them. Spin–orbit coupling is left out, and the functional describes the f moments of U badly, so what follows may be far from the truth.", "The chief couplings in meV, each with the first atom's number of such neighbours: U–U +0.30 (4 at 8.45 Å), −0.12 (2 at 8.45 Å).", "All of one atom's couplings add up to: U +0.83 meV. The model fades them out between 7 and 14 Å, and each sum is of the faded ones, though the chief couplings are given whole. Pairs that the crystal's symmetry relates have different couplings in this order, which no Heisenberg model on a rigid lattice would give. The couplings are therefore averaged, and then add up to: U +0.82 meV.", "Cooled in UppASD, the model ends in another collinear order, 0.02 meV per spin below this order. That gain is 4.8% of the cooled state's energy. In that state the U–U pairs at 8.78 Å that are parallel in this order have a mean cosine of −1.00, and the U–U pairs at 12.19 Å that are parallel in this order have a mean cosine of −1.00. That is for the averaged couplings. With those that were calculated, a small turn lowers this order's energy.", "In a classical Monte Carlo (UppASD) the cooled state orders at 2.1 K, against 3.4 K in mean field. That state isn't the collinear order that was calculated. In one direction its order has next to no stiffness, since its layers or chains are hardly coupled or since couplings cancel, and a lone layer or chain of such spins never quite orders. So the Monte Carlo's figure is only an estimate: the temperature at which the order spreads across the finite sample that was simulated, or across one of its layers. Whether and where the real crystal orders would depend on its anisotropy and on quantum fluctuations, which are left out. The Curie–Weiss temperature is +3.2 K for these classical spins.", "In our tests this response put near neighbours' couplings up to about 4 meV too far in favour of the order that it started from. With couplings as weak as these, that can decide whether the order is stable, and raise its temperature and its magnons' energies and speeds.", "The remaining notes are on the crystal's structure and ground state.", "The magnetic order is undecided, since an order that lay near or below parallel spins in rougher runs has no final run on this structure.", "A distortion to a lower symmetry shifts atoms by up to 0.01 Å, which is averaged out in the structure that is given."]}, "run_times": {"this_property": ["r²SCAN single point (30 atoms, 18 k-points, spin-polarised, light settings): 15 s on 16 vCPUs (Intel Xeon).", "r²SCAN single point with exchange couplings (30 atoms, 32 k-points, spin-polarised): 21 min on 32 vCPUs (Intel Xeon).", "UppASD, classical Heisenberg Monte Carlo temperature scan with the model's ground state (2 spins and 18 couplings per cell, supercells of some thousands of spins): 51 s on 16 vCPUs (AMD EPYC).", "Together these used 11 vCPU-hours."]}}